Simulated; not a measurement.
{"material": "amorphous SiO₂/largely crystalline HfO₂ with an oxide layer of 75% P and 25% Po", "family": "dipole layers between amorphous silica and largely crystalline hafnia", "design": {"dopant": "P", "codopant": "Po", "share": 25}, "added_cations_1e14_per_cm2": {"P": 5.44, "Po": 1.81}, "method": "Learned potentials made this structure. NEP89 quenched the two films, and PET-MAD relaxed them, and then, with every mass set to 25 u, melted the middle of the stack at 5000 K, held it at 3200 K for 4.5 ps, cooled it to 1400 K in 9 ps and then to 100 K, and relaxed it. r²SCAN at 500 eV (PAW, Γ point, dipole correction) then relaxed it for up to 12 steps, towards 0.12 eV/Å. Atoms tagged 0 stayed where the potentials put them, and those tagged 2 moved as one body. The undoped stacks' and crystalline oxides' values were calculated beforehand in the DFT code, with the same PAW files. A threshold shift is the vacuum step of a blank, which is the same stack with a layer of HfO₂, less this stack's. In trials with P alone, no chain of bonds joined the silica to the hafnia in 3 of 16 cells. The shift of such a cell is that of two separate faces with the oxide between them, and not of a bonded gate stack.", "check_against_measurements": "This method missed its check: for six elements, differences between mean shifts were 0.32 V off, where 0.25 was allowed and predicting no change gives 0.44. That supports a large change's direction, and not its size. The other quantities are unchecked. No measured shift was compared for P. No measured shift was compared for Po.", "limits": "There is no silicon channel, gate metal or fixed charge, and the layer was put at the interface by hand. The potentials have no explicit long-range electrostatics. PET-MAD's energies favour large dipoles more than r²SCAN's do, so it probably exaggerates differences between layers. The slab's free faces can set its gap. The melt's height is fixed by an assumed volume for each oxide, which the added thickness mostly repeats.", "note": "This is one small glass. Its step scatters from glass to glass by 0.6 to 1.2 V, depending on the layer, so only the mean of many is a prediction. A state's shares are as the DFT code divides it among the atoms, and another division would give other shares.", "zero_of_the_shifts": "The blank only adds HfO₂ to HfO₂, which should shift nothing, yet its vacuum step lies 0.26 ± 0.05 V from that of the stack with no layer, for an unknown cause. So the zero of these shifts is unsure by about that much, and those from the blank were mostly more negative than the measured ones.", "threshold_shift_of_all_cells_V": {"mean": -1.216, "standard_error": 0.086, "cells": 121, "mean_from_the_stack_with_no_layer": -0.967}, "r2SCAN": {"vacuum_step_hafnia_less_silica_eV": -0.564, "slab_gap_eV": 3.144, "highest_filled_state_shares": {"O": 0.95, "Si": 0.0, "Hf": 0.05, "P": 0.0, "Po": 0.0}, "lowest_empty_state_shares": {"O": 0.48, "Si": 0.01, "Hf": 0.06, "P": 0.02, "Po": 0.44}, "threshold_shift_V": -0.936, "largest_force_left_eV_per_angstrom": 0.095, "dopants": {"P": {"effective_coordination_number": 3.91, "oxygen_bond_angstrom": 1.534, "share_of_its_oxygens_on_Si": 0.3, "share_of_its_oxygens_on_Hf": 0.43}, "Po": {"effective_coordination_number": 4.19, "oxygen_bond_angstrom": 2.148, "share_of_its_oxygens_on_Si": 0.11, "share_of_its_oxygens_on_Hf": 0.33}}, "Si_O_Si_bridges": 43, "oxygens_on_one_Si": 10, "O_O_bonds": 0}, "structure_from_the_learned_potentials": {"cell_angstrom": [10.5, 10.5, 30.0], "elements": "O Si O O O O Si O O O Si O O O Si O O Si O Si O Si O O O Si O Si Si O Si Si O O O O Si O O O O O Si O O O O O Si Si Si Si O O O O O O O O Si O O Si Si Si O O Si O Si O O Hf O Hf Hf Hf Hf O Hf O Hf Hf O O Hf O Hf O Hf O Hf O O Hf O O O Hf O Hf O O O O O O O O O O Hf O O O O O O O O O O O Hf Hf Hf O Hf O O Hf O O O O Hf O Hf O Hf O O O O O O O P O O P O O O P O O O O O P O O P O O O P Po Po", "tags": "010100001001101001000101011101000010001111011110110101011011111010010011112211221221121212112222111112212221122121222111122212211112121112222121111111111111111111111111111", "positions_angstrom": [[2.121, 7.28, 5.202], [6.358, 7.858, 9.911], [10.264, 1.556, 7.936], [7.497, 2.105, 13.979], [2.691, 8.242, 7.691], [8.355, 8.876, 6.756], [4.831, 10.38, 6.085], [0.05, 10.174, 5.976], [6.543, 0.421, 12.287], [6.27, 8.581, 8.324], [0.687, 0.964, 6.713], [5.676, 9.028, 10.799], [1.524, 2.929, 9.84], [10.127, 7.461, 5.573], [1.333, 7.124, 11.441], [0.096, 8.623, 7.988], [5.405, 4.219, 6.351], [5.48, 4.942, 10.03], [1.073, 3.748, 7.541], [0.381, 2.865, 8.696], [3.674, 9.359, 5.507], [8.384, 3.719, 10.503], [3.021, 3.514, 5.678], [6.844, 4.068, 10.078], [0.8, 4.905, 5.218], [6.537, 3.219, 14.653], [6.901, 4.644, 13.889], [7.854, 1.337, 12.609], [0.868, 6.426, 5.785], [8.207, 2.411, 11.451], [1.425, 3.586, 5.966], [3.498, 0.993, 8.308], [4.831, 1.484, 5.611], [4.603, 10.494, 7.678], [7.939, 7.542, 10.289], [6.742, 6.724, 6.594], [9.913, 8.779, 6.526], [4.023, 2.496, 7.91], [3.428, 1.316, 9.95], [2.63, 3.148, 12.14], [6.907, 3.499, 16.192], [8.935, 5.1, 11.163], [6.857, 8.356, 6.838], [1.743, 5.59, 11.804], [0.691, 4.51, 13.891], [9.481, 3.434, 9.346], [5.663, 6.48, 10.652], [1.055, 6.288, 7.404], [2.012, 4.441, 12.905], [7.858, 5.899, 14.18], [1.317, 7.613, 8.294], [8.786, 6.692, 11.411], [0.813, 2.128, 5.563], [2.184, 8.086, 12.437], [2.126, 0.716, 7.455], [1.61, 7.349, 9.856], [4.196, 3.977, 10.365], [6.137, 9.443, 5.842], [9.151, 0.321, 12.83], [10.241, 7.356, 11.601], [2.528, 9.455, 13.293], [10.41, 0.544, 14.935], [3.165, 4.965, 13.967], [5.452, 5.758, 6.965], [5.497, 9.692, 12.253], [3.242, 7.932, 6.173], [4.287, 6.706, 6.358], [6.051, 8.559, 13.374], [4.372, 2.923, 6.367], [5.309, 5.519, 8.571], [2.992, 2.841, 10.55], [8.094, 6.776, 12.87], [8.23, 2.286, 20.199], [6.092, 8.46, 20.732], [2.622, 3.443, 22.777], [4.373, 4.857, 23.263], [4.29, 5.728, 19.016], [0.62, 5.394, 18.408], [4.372, 10.104, 23.277], [6.127, 5.969, 22.983], [8.047, 0.454, 19.451], [9.621, 3.439, 22.781], [0.872, 4.854, 23.263], [2.532, 8.105, 20.607], [6.239, 1.792, 18.991], [2.622, 0.717, 22.981], [9.488, 7.588, 20.893], [4.371, 8.73, 24.748], [4.57, 0.565, 19.437], [7.868, 3.481, 24.736], [3.474, 8.77, 16.736], [9.192, 4.123, 18.344], [9.623, 2.188, 24.365], [2.622, 8.691, 22.793], [4.369, 3.485, 24.734], [0.873, 10.102, 23.277], [2.746, 9.374, 14.874], [7.9, 9.915, 21.162], [4.362, 4.634, 21.004], [9.692, 3.818, 20.571], [3.892, 0.004, 17.613], [7.874, 4.855, 23.267], [0.872, 6.289, 24.794], [4.394, 2.126, 20.737], [4.373, 1.046, 24.793], [6.119, 3.444, 22.779], [6.12, 8.692, 22.793], [1.007, 4.549, 21.29], [7.83, 4.509, 21.225], [0.873, 1.044, 24.795], [0.875, 3.483, 24.734], [0.208, 7.284, 17.511], [2.623, 7.436, 24.372], [6.167, 4.505, 18.943], [7.878, 6.288, 24.797], [9.622, 0.712, 22.986], [6.124, 0.717, 22.983], [1.786, 8.823, 18.676], [0.255, 2.224, 12.957], [3.476, 3.849, 18.609], [2.306, 6.196, 19.309], [9.624, 5.967, 22.979], [9.62, 8.688, 22.792], [4.372, 6.29, 24.792], [6.058, 3.398, 20.664], [7.871, 10.102, 23.279], [6.123, 2.192, 24.364], [4.455, 7.235, 20.507], [2.534, 3.331, 20.504], [0.789, 2.028, 21.195], [1.148, 10.024, 21.049], [2.623, 2.193, 24.363], [6.27, 9.782, 19.202], [2.621, 5.969, 22.978], [4.322, 7.352, 17.824], [8.503, 1.319, 17.485], [7.544, 3.228, 17.995], [7.873, 1.043, 24.798], [9.624, 7.435, 24.372], [0.873, 8.73, 24.748], [6.124, 7.438, 24.374], [7.544, 7.213, 20.726], [7.868, 8.729, 24.75], [9.774, 3.124, 15.527], [0.935, 7.4, 21.306], [0.749, 4.972, 16.363], [5.325, 8.731, 15.751], [4.241, 9.772, 20.976], [10.405, 4.473, 15.226], [3.954, 10.002, 12.621], [2.71, 6.901, 15.655], [5.818, 7.811, 14.693], [10.311, 0.761, 19.298], [0.121, 9.738, 17.047], [2.342, 1.182, 19.542], [0.055, 0.853, 13.411], [7.099, 7.055, 15.126], [4.195, 4.957, 16.238], [2.176, 2.474, 15.875], [9.709, 8.787, 19.221], [4.984, 2.78, 14.631], [0.312, 8.663, 18.112], [9.84, 5.886, 19.893], [9.221, 5.487, 14.97], [1.007, 0.839, 20.256], [1.196, 10.38, 12.92], [0.943, 3.548, 19.121], [4.821, 6.634, 14.359], [3.624, 5.859, 15.132], [3.954, 2.763, 16.573], [0.014, 1.452, 16.821]]}, "structure_after_r2SCAN": {"cell_angstrom": [10.5, 10.5, 30.0], "elements": "O Si O O O O Si O O O Si O O O Si O O Si O Si O Si O O O Si O Si Si O Si Si O O O O Si O O O O O Si O O O O O Si Si Si Si O O O O O O O O Si O O Si Si Si O O Si O Si O O Hf O Hf Hf Hf Hf O Hf O Hf Hf O O Hf O Hf O Hf O Hf O O Hf O O O Hf O Hf O O O O O O O O O O Hf O O O O O O O O O O O Hf Hf Hf O Hf O O Hf O O O O Hf O Hf O Hf O O O O O O O P O O P O O O P O O O O O P O O P O O O P Po Po", "tags": "010100001001101001000101011101000010001111011110110101011011111010010011112211221221121212112222111112212221122121222111122212211112121112222121111111111111111111111111111", "positions_angstrom": [[2.121, 7.28, 5.202], [6.335, 7.821, 9.875], [10.264, 1.556, 7.936], [7.445, 2.104, 13.786], [2.691, 8.242, 7.691], [8.355, 8.876, 6.756], [4.831, 10.38, 6.085], [0.05, 10.174, 5.976], [6.457, 0.414, 12.134], [6.27, 8.581, 8.324], [0.687, 0.964, 6.713], [5.589, 8.991, 10.693], [1.534, 2.908, 9.821], [10.127, 7.461, 5.573], [1.33, 7.094, 11.391], [0.096, 8.623, 7.988], [5.405, 4.219, 6.351], [5.474, 4.925, 10.023], [1.073, 3.748, 7.541], [0.381, 2.865, 8.696], [3.674, 9.359, 5.507], [8.363, 3.712, 10.433], [3.021, 3.514, 5.678], [6.836, 4.056, 9.988], [0.8, 4.905, 5.218], [6.466, 3.241, 14.395], [6.849, 4.659, 13.622], [7.789, 1.296, 12.44], [0.868, 6.426, 5.785], [8.156, 2.354, 11.281], [1.425, 3.586, 5.966], [3.498, 0.993, 8.308], [4.831, 1.484, 5.611], [4.603, 10.494, 7.678], [7.926, 7.517, 10.199], [6.742, 6.724, 6.594], [9.913, 8.779, 6.526], [4.023, 2.496, 7.91], [3.436, 1.295, 9.946], [2.627, 3.12, 12.113], [6.842, 3.537, 15.927], [8.879, 5.079, 11.144], [6.857, 8.356, 6.838], [1.769, 5.556, 11.664], [0.547, 4.467, 13.62], [9.492, 3.481, 9.299], [5.669, 6.449, 10.659], [1.055, 6.288, 7.404], [1.965, 4.427, 12.795], [7.782, 5.906, 14.018], [1.317, 7.613, 8.294], [8.768, 6.682, 11.33], [0.813, 2.128, 5.563], [2.155, 8.026, 12.417], [2.126, 0.716, 7.455], [1.646, 7.38, 9.836], [4.2, 3.952, 10.352], [6.137, 9.443, 5.842], [9.072, 0.265, 12.638], [10.238, 7.306, 11.508], [2.458, 9.459, 13.163], [10.383, 0.595, 14.678], [3.016, 4.991, 13.928], [5.452, 5.758, 6.965], [5.422, 9.682, 12.127], [3.242, 7.932, 6.173], [4.287, 6.706, 6.358], [6.019, 8.542, 13.205], [4.372, 2.923, 6.367], [5.309, 5.519, 8.571], [2.997, 2.816, 10.533], [8.072, 6.848, 12.771], [8.302, 2.28, 19.828], [6.16, 8.449, 20.378], [2.694, 3.436, 22.416], [4.444, 4.85, 22.902], [4.37, 5.726, 18.676], [0.668, 5.389, 18.1], [4.444, 10.097, 22.916], [6.198, 5.962, 22.622], [8.088, 0.448, 19.097], [9.692, 3.432, 22.42], [0.944, 4.847, 22.902], [2.632, 8.089, 20.294], [6.288, 1.814, 18.676], [2.693, 0.71, 22.62], [9.554, 7.577, 20.556], [4.442, 8.723, 24.388], [4.639, 0.586, 19.14], [7.94, 3.474, 24.375], [3.42, 8.836, 16.574], [9.242, 4.13, 18.003], [9.694, 2.181, 24.004], [2.693, 8.684, 22.432], [4.44, 3.478, 24.373], [0.945, 10.096, 22.916], [2.652, 9.455, 14.741], [7.968, 9.909, 20.801], [4.41, 4.617, 20.638], [9.74, 3.794, 20.231], [3.934, 0.128, 17.303], [7.946, 4.848, 22.906], [0.943, 6.282, 24.433], [4.462, 2.104, 20.455], [4.444, 1.039, 24.433], [6.191, 3.438, 22.418], [6.191, 8.685, 22.433], [1.077, 4.54, 20.918], [7.892, 4.499, 20.863], [0.944, 1.038, 24.434], [0.946, 3.476, 24.373], [0.235, 7.271, 17.179], [2.694, 7.429, 24.012], [6.219, 4.521, 18.606], [7.949, 6.282, 24.436], [9.694, 0.705, 22.625], [6.196, 0.71, 22.622], [1.858, 8.793, 18.316], [0.181, 2.166, 12.614], [3.571, 3.746, 18.287], [2.395, 6.129, 18.93], [9.695, 5.96, 22.618], [9.692, 8.681, 22.431], [4.444, 6.283, 24.432], [6.109, 3.405, 20.324], [7.942, 10.095, 22.918], [6.194, 2.186, 24.003], [4.542, 7.184, 20.219], [2.588, 3.318, 20.174], [0.845, 2.015, 20.866], [1.226, 10.012, 20.696], [2.695, 2.186, 24.002], [6.326, 9.802, 18.859], [2.692, 5.962, 22.617], [4.39, 7.476, 17.646], [8.553, 1.32, 17.167], [7.603, 3.227, 17.67], [7.944, 1.036, 24.438], [9.695, 7.428, 24.012], [0.944, 8.723, 24.388], [6.196, 7.431, 24.013], [7.614, 7.211, 20.353], [7.939, 8.722, 24.389], [9.717, 3.117, 15.318], [1.016, 7.385, 20.922], [0.765, 4.966, 16.047], [5.262, 8.773, 15.543], [4.298, 9.74, 20.622], [10.329, 4.46, 14.993], [3.884, 9.991, 12.491], [2.678, 6.974, 15.559], [5.745, 7.815, 14.523], [10.386, 0.754, 18.956], [0.207, 9.742, 16.726], [2.403, 1.181, 19.209], [-0.01, 0.823, 13.155], [6.986, 7.011, 14.989], [4.188, 5.027, 16.103], [2.15, 2.453, 15.701], [9.784, 8.788, 18.888], [4.913, 2.828, 14.371], [0.362, 8.65, 17.767], [9.897, 5.873, 19.567], [9.139, 5.475, 14.806], [1.072, 0.834, 19.923], [1.126, 10.33, 12.688], [0.997, 3.519, 18.744], [4.712, 6.673, 14.166], [3.565, 5.914, 15.022], [3.945, 2.735, 16.354], [0.07, 1.467, 16.547]]}, "run_times": ["melt and quench of 2 cells with the learned potential PET-MAD, 64 runs (171 atoms): 2,550 to 6,141 s each on 4 vCPUs (AMD EPYC, Intel Xeon).", "r²SCAN relaxation, 126 runs (171 atoms): 370 to 3,231 s each on 16 vCPUs (AMD EPYC, Intel Xeon).", "HSE06 single point, 4 runs (171 atoms): 713 to 1,000 s each on 16 vCPUs (AMD EPYC)."]}